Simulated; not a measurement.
{"formula": "Na2PSe2S", "space_group": "C2/m", "property": "spin–orbit splittings at the band edges", "method": {"name": "r²SCAN with spin–orbit coupling", "program": "dft", "known_error": "In our tests on 11 semiconductors with no atom heavier than tellurium, r²SCAN's split-off energies were typically 5% under the measured ones (in Carrier and Wei, arXiv:cond-mat/0403409), while its gaps are usually too narrow, and its spin splittings have had only one test against measurement (Sakano et al., arXiv:1205.3005)."}, "notes": ["The bands, and so the gap, were made self-consistent with spin–orbit coupling, with no atom moved.", "The crystal has an inversion, which with time reversal keeps every level twofold, so no band's spins are split.", "Coordinates of k are in the reciprocal axes of the conventional cell.", "The remaining notes are on the crystal's structure and ground state.", "The gap in r²SCAN+rVV10 is typically 20 to 30% too narrow, by our tests."], "structure": {"cell": {"a": 6.804, "b": 11.726, "c": 7.729, "beta": 108.3}, "sites": [["Na", "4g", 0, 0.16, 0], ["Na", "4h", 0, 0.3319, 0.5], ["P", "4i", 0.4479, 0, 0.8444], ["Se", "8j", 0.2364, 0.3455, 0.2376], ["S", "4i", 0.2933, 0, 0.2335]], "relaxed_in": "r²SCAN+rVV10", "starting_structure": "a calculated one, made by putting other elements into a structure from the Materials Project or the Crystallography Open Database and relaxing it with the learned potential PET-OMat"}, "values": {"r²SCAN_gap_without_the_coupling_eV": 2.32, "r²SCAN_gap_with_the_coupling_eV": 2.3, "valence_top_at": "zone-boundary point k = (0, 1, 0)", "conduction_bottom_at": "zone-boundary point k = (0, 0, 0.5)", "valence_spin_splitting_meV": 0, "valence_spin_splitting_coefficient_α_eV_Å": 0, "conduction_spin_splitting_meV": 0, "conduction_spin_splitting_coefficient_α_eV_Å": 0}, "ground_state": {"method": "r²SCAN+rVV10", "program": "dft", "energy_above_hull_meV_per_atom": 7, "magnetic_order": "none"}, "notes_on_the_results": {"notes": ["Without the coupling, neither edge is a threefold level that lies clear of the other bands, so no split-off energy is given."]}, "run_times": {"this_property": ["r²SCAN single point (12 atoms, 32 k-points): 5 s on 4 vCPUs (AMD EPYC).", "r²SCAN single point (12 atoms, 180 k-points): 16 s on 16 vCPUs (Intel Xeon).", "r²SCAN single point with band energies (12 atoms, 32 k-points, bands at 76 k-points): 8 s on 16 vCPUs (Intel Xeon).", "r²SCAN single point with band energies, 2 runs (12 atoms, 32 k-points): 7 s (bands at 20 k-points) and 8 s (bands at 40 k-points) on 4 vCPUs (AMD EPYC).", "r²SCAN+SOC single point with band energies (12 atoms, 32 k-points, with a search for the band edges over many further k-points): 16 s on 16 vCPUs (Intel Xeon).", "Together these used 12 vCPU-minutes."]}}